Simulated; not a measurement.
{"formula": "Li2BaGeTeS3", "space_group": "Cm", "property": "effective masses", "method": {"name": "r²SCAN+rVV10 without spin–orbit coupling or phonons, as the bare bands' conductivity masses, averaged over each edge's carriers at 300 K", "program": "The DFT code and BoltzTraP2 26.3.1", "known_error": "In our tests against HSE06 with spin–orbit coupling, r²SCAN's mean masses were 8% off for the electrons of 12 semiconductors and 13% off for the holes of nine, which were mostly too light."}, "notes": ["A carrier's mass is the harmonic mean over directions.", "The distance to the next band is the least at one k-point, among the states within 0.1 eV of the edge.", "Spin–orbit coupling on its heavy atoms can change the masses markedly.", "Coordinates of k are in the reciprocal axes of the conventional cell.", "The remaining notes are on the crystal's structure and ground state.", "The gap in r²SCAN+rVV10 is typically 20 to 30% too narrow, by our tests."], "values": {"electron_mass_mₑ": 0.45, "electron_masses_by_direction_mₑ": {"at 5° from a": 0.38, "along b": 0.48, "at 5° from the normal to the ab plane": 0.52}, "electron_density_of_states_mass_mₑ": 0.44, "effective_density_of_conduction_states_at_300_K_per_cm3": 7.4e+18, "conduction_bottom_at": "zone-boundary point k = (1, 0, −0.5)", "distance_to_the_next_conduction_band_eV": 2.16, "hole_mass_mₑ": 0.98, "hole_masses_by_direction_mₑ": {"at 19° from the normal to the bc plane": 0.58, "along b": 1.1, "at 19° from c": 2.3}, "hole_density_of_states_mass_mₑ": 1.1, "effective_density_of_valence_states_at_300_K_per_cm3": 2.7e+19, "valence_top_at": "zone-boundary point k = (1, 0, −0.5)", "distance_to_the_next_valence_band_eV": 0.42}, "structure": {"cell": {"a": 8.335, "b": 9.356, "c": 6.422, "beta": 128.53}, "sites": [["Li", "4b", 0, 0.2282, 0], ["Ba", "2a", 0.4902, 0, 0.5277], ["Ge", "2a", 0.9379, 0, 0.46], ["Te", "2a", 0.3093, 0, 0.8905], ["S", "2a", 0.9265, 0, 0.105], ["S", "4b", 0.2931, 0.3063, 0.4779]], "relaxed_in": "r²SCAN+rVV10", "starting_structure": "a calculated one from the Open Quantum Materials Database"}, "ground_state": {"method": "r²SCAN+rVV10", "program": "dft", "energy_above_hull_meV_per_atom": 31, "magnetic_order": "none"}, "run_times": {"this_property": ["r²SCAN+rVV10 single point with band energies, 5 runs (8 atoms, 48 k-points): from 12 s (bands at 255 k-points) to 25 s (bands at 320 k-points) on 16 vCPUs (Intel Xeon), summing to 84 s.", "BoltzTraP2, band interpolation and Boltzmann transport (8 atoms, 3 bands, 497 irreducible k-points): 7 s on 4 vCPUs (AMD EPYC).", "Together these used 23 vCPU-minutes."]}}